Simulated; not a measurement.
{"material": "amorphous Ho₀.₇Tb₀.₃O₁.₅ on GaN", "family": "amorphous insulators on GaN and silicon carbide", "design": {"channel": "GaN", "host": "Ho", "guest": "Tb", "share": 0.3, "nitrogen": 0}, "what": "one cell of amorphous Ho₀.₇Tb₀.₃O₁.₅", "formula": "Ho28Tb12O60", "method": "Quenched from the melt with the learned potential PET-MAD, which also gave the vibrations, and relaxed with its cell in r²SCAN (our DFT code). The gap with vibrations is from one snapshot, so its difference from the gap at rest is noisy. A gap is at Γ. It passes over one filled level for every 20 anions, and up to as many empty ones that are spread over fewer than ten atoms. The optical permittivity is from r²SCAN in VASP.", "check_against_measurements": {"summary": "Barriers for holes were compared with 18 photoemission values from three groups, mostly of simple oxides on GaN. A change of insulator within one group's values was 0.63 eV off, against 1.03 eV for predicting no change, but among the metal oxides alone it was hardly better than predicting no change. Barriers for electrons failed the same check (1.6 eV off, no better than no change), and oxynitrides, the interface's own dipole and the other properties are unchecked.", "properties": {"barrier for holes": {"bar": "missed, with an error in a change of 0.63 eV, where 0.5 was allowed and predicting no change gives 1.03", "least_change_taken_as_resolved": "0.65 eV"}}, "failed": {"barrier for electrons": "an error in a change of 1.63 eV, against a bar of 0.50 and 1.60 for predicting no change"}}, "known_limit": "Against 12 measured cases on GaN and SiC, ten of this method's conduction edges were within about 0.8 eV, as often high as low. MgO's was about 3 eV too low, and that of an oxide of Al and Ti 1.5 eV too high. So a change in the barrier for electrons between insulators was no better than predicting none. Where our DFT code holds a lanthanide's 4f shell in the core, it uses pslibrary's PAW files with an added f projector. That projector was set by agreement with VASP, so a repeat in VASP isn't wholly independent.", "caveats": ["The learned potential treated Ho as Y. DFT has Ho with its 4f shell in the core, so the edges leave out any 4f levels.", "The learned potential treated Tb as Y. DFT has Tb with its 4f shell in the core, so the edges leave out any 4f levels.", "By our own rule, a cell is partly crystallised if its cations' strongest Bragg peak is over half a perfect crystal's. Glassy ones have 0.15 to 0.4 of it, and some lie between.", "The hybrid's gaps of these glasses can miss those of real films by about 2 eV either way. Silica's is 9.9 eV against a measured 8.9 (Afanas'ev and Stesmans, 2000), and MgO's barriers on GaN are 2.3 eV for holes and 0.1 for electrons, against a measured 1.2 and 2.8 (Supardan and colleagues, 2019)."], "quench_ps": 13.8, "partly_crystallised": true, "density_g_cm3": 8.411, "optical_permittivity_zz": 3.791, "gap_ev": {"r2scan": 4.124, "hse06": 5.08, "dielectric_dependent_pbe0": 5.934, "dielectric_dependent_pbe0_with_vibrations": 5.641}, "cations": {"Ho": {"anions_around": 6.107, "median_bond_angstrom": 2.275}, "Tb": {"anions_around": 5.917, "median_bond_angstrom": 2.282}}, "largest_force_left_ev_angstrom": 0.047, "structure_from_learned_potential": {"lattice_angstrom": [[11.457, 0.0, 0.0], [0.0, 11.457, 0.0], [0.0, 0.0, 11.457]], "sites_fractional": [["Ho", 0.0381, 0.8829, 0.1056], ["Ho", 0.4172, 0.3612, 0.9561], ["Ho", 0.9197, 0.0496, 0.8798], ["Tb", 0.6791, 0.9629, 0.7064], ["Ho", 0.3902, 0.5224, 0.3764], ["O", 0.4863, 0.8867, 0.4047], ["O", 0.4735, 0.1996, 0.0637], ["Ho", 0.8629, 0.8927, 0.3785], ["O", 0.5557, 0.3601, 0.8311], ["O", 0.8076, 0.1122, 0.7338], ["O", 0.4563, 0.1232, 0.3406], ["O", 0.8007, 0.4435, 0.1142], ["O", 0.8212, 0.387, 0.8365], ["Ho", 0.6323, 0.5207, 0.1944], ["O", 0.2916, 0.2795, 0.6231], ["O", 0.5346, 0.5156, 0.5175], ["O", 0.2547, 0.3558, 0.3394], ["O", 0.5376, 0.5137, 0.0287], ["Tb", 0.4629, 0.6972, 0.8359], ["O", 0.0047, 0.2726, 0.1728], ["Tb", 0.7369, 0.8088, 0.9895], ["O", 0.0467, 0.535, 0.5284], ["Ho", 0.2193, 0.1488, 0.0032], ["O", 0.5679, 0.7989, 0.6669], ["Ho", 0.1563, 0.1927, 0.7352], ["O", 0.82, 0.8773, 0.8179], ["Ho", 0.1468, 0.4316, 0.1953], ["Ho", 0.0985, 0.1447, 0.3038], ["O", 0.7583, 0.4898, 0.3768], ["O", 0.9644, 0.0184, 0.258], ["O", 0.3154, 0.2231, 0.8526], ["O", 0.547, 0.2756, 0.6089], ["O", 0.0564, 0.213, 0.9006], ["Tb", 0.9251, 0.4513, 0.6818], ["O", 0.4641, 0.8876, 0.1595], ["Ho", 0.6891, 0.2557, 0.7544], ["Ho", 0.9006, 0.1689, 0.569], ["Tb", 0.2257, 0.8778, 0.847], ["O", 0.2707, 0.3457, 0.0812], ["O", 0.3359, 0.5073, 0.832], ["Ho", 0.6108, 0.0559, 0.4186], ["O", 0.2115, 0.8383, 0.2102], ["O", 0.2501, 0.1152, 0.1908], ["O", 0.0612, 0.5677, 0.7723], ["O", 0.7869, 0.0119, 0.5127], ["Ho", 0.1308, 0.7207, 0.3352], ["Ho", 0.4099, 0.8678, 0.5817], ["Ho", 0.1717, 0.5765, 0.9219], ["O", 0.3305, 0.9997, 0.9445], ["O", 0.8215, 0.1726, 0.9983], ["Ho", 0.6035, 0.7995, 0.2798], ["O", 0.0051, 0.2644, 0.4194], ["O", 0.9924, 0.5273, 0.2837], ["Ho", 0.3396, 0.9746, 0.2996], ["O", 0.8099, 0.6444, 0.9269], ["O", 0.8359, 0.6211, 0.6367], ["O", 0.2954, 0.514, 0.548], ["O", 0.7206, 0.6949, 0.1522], ["O", 0.283, 0.9968, 0.6805], ["Ho", 0.3567, 0.7294, 0.139], ["Ho", 0.9128, 0.6131, 0.109], ["Tb", 0.6802, 0.5014, 0.9012], ["O", 0.0328, 0.0635, 0.6631], ["O", 0.5746, 0.0884, 0.8174], ["O", 0.7887, 0.3289, 0.5931], ["O", 0.5833, 0.5757, 0.754], ["Ho", 0.8946, 0.62, 0.4377], ["Tb", 0.1221, 0.9278, 0.567], ["Ho", 0.4342, 0.4342, 0.6716], ["Tb", 0.3958, 0.2562, 0.2282], ["O", 0.0927, 0.8062, 0.7206], ["O", 0.3289, 0.7513, 0.7202], ["O", 0.2499, 0.594, 0.2447], ["O", 0.3003, 0.7231, 0.9596], ["O", 0.7378, 0.747, 0.4252], ["O", 0.0006, 0.7949, 0.4711], ["O", 0.5306, 0.0236, 0.5911], ["O", 0.19, 0.0243, 0.4176], ["O", 0.491, 0.6447, 0.2621], ["Ho", 0.9307, 0.3282, 0.9926], ["Ho", 0.1614, 0.3718, 0.5102], ["Ho", 0.9357, 0.7241, 0.7955], ["Tb", 0.6522, 0.6516, 0.5884], ["O", 0.0957, 0.9854, 0.9521], ["O", 0.5157, 0.3965, 0.2997], ["O", 0.5657, 0.8394, 0.9244], ["O", 0.9623, 0.7591, 0.2377], ["O", 0.0386, 0.3073, 0.6489], ["O", 0.2451, 0.7765, 0.4878], ["Ho", 0.4247, 0.1435, 0.697], ["Ho", 0.1834, 0.6488, 0.628], ["O", 0.8587, 0.9449, 0.0496], ["Ho", 0.5003, 0.0206, 0.9924], ["Tb", 0.8801, 0.3598, 0.2969], ["Tb", 0.8113, 0.0948, 0.1704], ["Tb", 0.6398, 0.357, 0.4576], ["O", 0.0492, 0.4866, 0.0356], ["O", 0.035, 0.7289, 0.9814], ["O", 0.7404, 0.2215, 0.3347], ["O", 0.7076, 0.9643, 0.27]]}, "structure_after_r2scan": {"lattice_angstrom": [[11.203, -0.305, -0.033], [-0.305, 11.528, -0.027], [-0.033, -0.027, 11.45]], "sites_fractional": [["Ho", 0.0521, 0.8924, 0.1051], ["Ho", 0.4116, 0.3655, 0.9574], ["Ho", 0.9199, 0.0525, 0.8819], ["Tb", 0.6607, 0.9565, 0.7376], ["Ho", 0.3878, 0.5186, 0.3776], ["O", 0.4908, 0.8885, 0.4037], ["O", 0.4624, 0.2007, 0.0595], ["Ho", 0.8726, 0.8906, 0.3656], ["O", 0.5537, 0.3607, 0.8349], ["O", 0.7997, 0.1094, 0.736], ["O", 0.4689, 0.1219, 0.3376], ["O", 0.7941, 0.4506, 0.1048], ["O", 0.8186, 0.3856, 0.8388], ["Ho", 0.6339, 0.5225, 0.1996], ["O", 0.2866, 0.2819, 0.6232], ["O", 0.5303, 0.5074, 0.52], ["O", 0.2433, 0.3451, 0.3383], ["O", 0.533, 0.5128, 0.0354], ["Tb", 0.4647, 0.6993, 0.8312], ["O", 0.9883, 0.2703, 0.1783], ["Tb", 0.7412, 0.8142, 0.9979], ["O", 0.0372, 0.5284, 0.523], ["Ho", 0.2264, 0.1437, 0.0017], ["O", 0.5586, 0.7934, 0.6656], ["Ho", 0.1488, 0.2069, 0.7444], ["O", 0.8253, 0.8782, 0.8227], ["Ho", 0.1446, 0.4294, 0.1918], ["Ho", 0.1109, 0.15, 0.3106], ["O", 0.7527, 0.4877, 0.3768], ["O", 0.9819, 0.0176, 0.2531], ["O", 0.3159, 0.2225, 0.8493], ["O", 0.5382, 0.2763, 0.6171], ["O", 0.0533, 0.2179, 0.9103], ["Tb", 0.9174, 0.4535, 0.6794], ["O", 0.4736, 0.8831, 0.1557], ["Ho", 0.6832, 0.2534, 0.7559], ["Ho", 0.8988, 0.1661, 0.5754], ["Tb", 0.2215, 0.8705, 0.849], ["O", 0.2644, 0.3363, 0.0849], ["O", 0.3334, 0.5017, 0.8363], ["Ho", 0.6226, 0.0497, 0.4197], ["O", 0.2201, 0.8315, 0.2072], ["O", 0.2493, 0.1022, 0.1882], ["O", 0.0588, 0.5744, 0.7678], ["O", 0.8123, 0.0148, 0.4906], ["Ho", 0.1294, 0.714, 0.327], ["Ho", 0.4071, 0.8663, 0.5782], ["Ho", 0.1721, 0.5795, 0.9151], ["O", 0.3344, 0.9975, 0.9446], ["O", 0.8122, 0.1685, 0.9967], ["Ho", 0.6063, 0.7989, 0.2818], ["O", 0.0053, 0.2586, 0.4259], ["O", 0.9942, 0.5354, 0.2809], ["Ho", 0.3442, 0.9712, 0.2988], ["O", 0.8137, 0.652, 0.933], ["O", 0.8357, 0.6255, 0.6345], ["O", 0.2909, 0.5176, 0.5493], ["O", 0.7214, 0.6958, 0.1559], ["O", 0.2867, 0.9846, 0.677], ["Ho", 0.3606, 0.724, 0.1401], ["Ho", 0.9165, 0.6146, 0.1047], ["Tb", 0.6807, 0.4999, 0.9092], ["O", 0.0351, 0.0693, 0.669], ["O", 0.5631, 0.097, 0.8239], ["O", 0.7836, 0.3219, 0.5905], ["O", 0.5851, 0.5767, 0.7569], ["Ho", 0.8894, 0.6222, 0.4391], ["Tb", 0.1184, 0.934, 0.5661], ["Ho", 0.4298, 0.43, 0.6757], ["Tb", 0.3957, 0.2522, 0.2284], ["O", 0.0885, 0.8076, 0.7096], ["O", 0.3214, 0.7444, 0.7194], ["O", 0.2505, 0.5882, 0.2451], ["O", 0.3101, 0.7207, 0.9605], ["O", 0.7383, 0.7471, 0.4219], ["O", 0.0028, 0.789, 0.4608], ["O", 0.5372, 0.0236, 0.5954], ["O", 0.2001, 0.0283, 0.4161], ["O", 0.4914, 0.6421, 0.2678], ["Ho", 0.923, 0.3282, 0.9946], ["Ho", 0.1568, 0.3727, 0.5138], ["Ho", 0.9337, 0.7274, 0.7945], ["Tb", 0.6481, 0.6522, 0.5868], ["O", 0.0986, 0.9922, 0.9448], ["O", 0.5099, 0.3987, 0.3009], ["O", 0.5787, 0.8605, 0.9071], ["O", 0.9683, 0.7637, 0.2238], ["O", 0.035, 0.3145, 0.6556], ["O", 0.2457, 0.778, 0.4808], ["Ho", 0.4178, 0.1391, 0.6976], ["Ho", 0.175, 0.653, 0.6179], ["O", 0.8715, 0.9507, 0.0507], ["Ho", 0.5047, 0.027, 0.9982], ["Tb", 0.8818, 0.3584, 0.3134], ["Tb", 0.8264, 0.1013, 0.174], ["Tb", 0.6285, 0.3482, 0.458], ["O", 0.0504, 0.4898, 0.0343], ["O", 0.0529, 0.7397, 0.9689], ["O", 0.7362, 0.2197, 0.3373], ["O", 0.7151, 0.9631, 0.266]]}, "run_times": ["r²SCAN and HSE06 on the channel's crystal in our DFT code (4 atoms): 11 s on 16 vCPUs (Intel Xeon).", "melt, quench and vibrations of the glass with PET-MAD, 6 runs (100 atoms): 1,574 to 2,303 s each on 4 vCPUs (AMD EPYC).", "r²SCAN relaxation of the glass in our DFT code, 6 runs (100 atoms): 156 to 821 s each on 16 vCPUs (Intel Xeon).", "levels of the glass in our DFT code, once with HSE06 and twice with dielectric-dependent PBE0, 6 runs (100 atoms): 279 to 412 s each on 16 vCPUs (Intel Xeon).", "melt and quench of the insulator on the channel with PET-MAD, 10 runs (277 atoms): 1,018 to 1,668 s each on 16 vCPUs (AMD EPYC, Intel Xeon).", "r²SCAN relaxation of the stack in our DFT code, 10 runs (367 atoms): 506 to 713 s each on 16 vCPUs (Intel Xeon)."]}